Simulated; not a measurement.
{"formula": "Tl3La2BiTe6", "space_group": "C2/m", "property": "relaxed structure and formation energy", "method": {"name": "r²SCAN+rVV10", "program": "dft"}, "notes": ["A learned potential took the relaxation's first steps, and DFT finished it. No distortion of lower symmetry was looked for, except any that an order of spins or orbitals brings, so the crystal may be unstable against one.", "The values with spin–orbit coupling rest on a further run, with no atom moved. All the others leave it out. In our tests on four compounds of Pb, formation energies lay 0.12 eV per atom below measured enthalpies on average without the coupling, and 0.03 below with it.", "The hull is built from a list of measured and predicted phases of these elements, in the same method. Most of those were relaxed by a learned potential and then loosely by DFT, which in a few left the potential's cell as it was.", "Without spin–orbit coupling, which lowers free atoms of Tl, Pb, Bi and Po, the cohesive energy is too high.", "A label such as Tl1 counts that element's sites, in the structure's order.", "Our list of phases has no other structure of this formula, so none was compared.", "Its two gaps alone don't show whether spin–orbit coupling has inverted the bands.", "Without spin–orbit coupling, the gap in r²SCAN+rVV10 of a compound of Pb, Bi or Po can be far wider than the real one, as it is in PbTe and Bi₂Te₃.", "With spin–orbit coupling a gap in r²SCAN+rVV10 is usually too narrow, unless the bands are inverted, so it needn't be nearer the real one than the gap without."], "structure": {"cell": {"a": 7.964, "b": 13.805, "c": 8.416, "beta": 108.45}, "sites": [["Tl", "2a", 0, 0, 0], ["Tl", "4g", 0, 0.3297, 0], ["La", "4h", 0, 0.1661, 0.5], ["Bi", "2d", 0, 0.5, 0.5], ["Te", "4i", 0.2492, 0, 0.7281], ["Te", "8j", 0.2382, 0.3362, 0.7238]], "relaxed_in": "r²SCAN+rVV10", "before_relaxation": {"source": "a calculated one from the Alexandria database", "space_group": "C2/m", "cell": {"a": 8.036, "b": 13.93, "c": 8.531, "beta": 108.35}, "sites": [["Tl", "2a", 0, 0, 0], ["Tl", "4g", 0, 0.3305, 0], ["La", "4h", 0, 0.1662, 0.5], ["Bi", "2d", 0, 0.5, 0.5], ["Te", "4i", 0.2468, 0, 0.724], ["Te", "8j", 0.2375, 0.3358, 0.7203]]}}, "values": {"formation_energy_eV_per_atom": -0.983, "energy_above_hull_meV_per_atom": 13, "cohesive_energy_eV_per_atom": 3.74, "band_gap_eV": 0.82, "gap_is_direct": false, "least_direct_gap_eV": 1.43, "density_g_per_cm3": 7.06, "volume_Å3_per_atom": 36.57, "magnetic_order": "none", "formation_energy_with_spin_orbit_eV_per_atom": -0.928, "band_gap_with_spin_orbit_eV": 0.25, "least_direct_gap_with_spin_orbit_eV": 0.83, "dimensions_of_bonding": 3, "is_polar": false, "nearest_neighbours_Å": {"Bi–Te": 3.16, "La–Te": 3.22, "Tl–Te": 3.43}, "neighbours": {"Tl1": "6 Te (4 at 3.43 and 2 at 3.47 Å) [TlTe₆ octahedron, angles 82 to 98°]", "Tl2": "6 Te (4 at 3.44 and 2 at 3.45 Å) [TlTe₆ octahedron, angles 82 to 97°]", "La": "6 Te (2 at 3.22, 2 at 3.23 and 2 at 3.24 Å) [LaTe₆ octahedron]", "Bi": "6 Te (4 at 3.16 and 2 at 3.18 Å) [BiTe₆ octahedron]", "Te1": "1 Bi at 3.18 Å, 2 La at 3.24 Å and 3 Tl (2 at 3.44 and 1 at 3.47 Å)", "Te2": "1 Bi at 3.16 Å, 2 La at 3.22 and 3.23 Å and 3 Tl (1 at 3.43, 1 at 3.44 and 1 at 3.45 Å)"}, "lowest_mixture_of_other_formulas": [{"formula": "TlLa5Te8", "space_group": "I-4", "share_of_atoms": 0.467, "formation_energy_eV_per_atom": -1.732, "structure_is_from": "the Materials Project"}, {"formula": "TlBiTe2", "space_group": "R-3m", "share_of_atoms": 0.267, "formation_energy_eV_per_atom": -0.345, "structure_is_from": "the Materials Project"}, {"formula": "Tl9BiTe6", "space_group": "I4/m", "share_of_atoms": 0.267, "formation_energy_eV_per_atom": -0.361, "structure_is_from": "the Materials Project"}], "energy_above_that_mixture_meV_per_atom": 13}, "notes_on_the_results": {"notes": ["Through its 6 Te, each Tl shares edges with 6 Tl, 4 La and 2 Bi, and corners with 4 La and 2 Bi. Through its 6 Te, La shares edges with 6 Tl, 3 La and 3 Bi, and corners with 6 Tl. Through its 6 Te, Bi shares edges with 6 Tl and 6 La, and corners with 6 Tl.", "The formation energy is relative to hcp Tl, double hcp La, rhombohedral Bi and trigonal Te.", "No moments survive from a start with parallel spins.", "The band gap is indirect, from the zone-boundary point k = (0, 0, 0.5) to the zone-boundary point k = (0, 1, 0). The least direct gap lies at the zone-boundary point k = (0, 0, 0.5). Here k is in the reciprocal axes of the conventional cell."], "on_the_method": {"known_error": "On compounds with a large volume per atom in our tests, it missed measured formation enthalpies by 0.06 eV per atom and volumes by 1.7% on average. Its competing phases and elements may have used any of our builds. Put on one zero, their energies agreed within 0.13 meV per atom in nine of ten, but about one magnetic run in fifty ended in another state."}}, "run_times": {"relaxation_and_ground_state": ["The learned potential PET-MAD, first guess at the structure, which DFT may not use (12 atoms): 18 s on 4 vCPUs (AMD EPYC).", "r²SCAN+rVV10 single point, 2 runs (12 atoms): 20 s (30 k-points) and 35 s (3×3×3 k-mesh, spin-polarised) on 4 vCPUs (Intel Xeon).", "r²SCAN+rVV10 relaxation, 2 runs (12 atoms): 15 s (3×3×3 k-mesh, 6 steps) and 19 s (100 k-points, 2 steps) on 16 vCPUs (Intel Xeon).", "r²SCAN+rVV10 single point with band energies, 3 runs (12 atoms, 4×4×4 k-mesh): from 15 s (bands at 20 k-points) to 22 s (bands at 119 k-points) on 16 vCPUs (Intel Xeon), summing to 54 s.", "r²SCAN+rVV10+SOC single point with band energies, 2 runs (12 atoms, 30 k-points): 25 s (with a search for the band edges over many further k-points) and 28 s (bands at 11 k-points) on 16 vCPUs (Intel Xeon).", "Together these used 42 vCPU-minutes."]}}